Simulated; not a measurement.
{"material": "amorphous As₃₁Ge₂₈Se₂₅Te₁₆", "nominal_atomic_percent": {"As": 31.0, "Ge": 28.0, "Se": 25.0, "Te": 16.0}, "how_its_cells_were_made": "A learned potential (a NEP) cooled 6 melts of about 100 atoms (starting temperature 1200 K) at 0.7 K/ps, under 0.3 GPa, and another, PET-MAD, annealed them. VASP, in r²SCAN+rVV10 without spin, then relaxed each glass's atoms and volume at 0 K. The melts were cooled under a load, which was chosen to bring six trial glasses near their measured densities. So fast a quench leaves more disorder than a real glass has, and the composition may really crystallise or unmix.", "cells": 6, "density": {"method": "The volume that VASP's r²SCAN+rVV10 gave after the learned potential's quench.", "known_error": "It was about 4% under the measured density in 32 chalcogenide glasses and films.", "g_per_cm3": 4.83}, "thermal_conductivity": {"method": "Calculated by the harmonic theory of Allen and Feldman, in r²SCAN+rVV10 without spin, by our plane-wave PAW DFT code. That relaxed each cell's atoms again at its volume, to 0.003 eV/Å, and found its force constants by perturbation theory, at 300 eV and Γ. They were interpolated to 4×4×4 wavevectors, with the long-ranged forces of the Born charges. Those forces are left out in cells 1 and 3, and the levels there are smeared by 0.05 eV. A mode's diffusivity sums its couplings to the others by the heat flux, and we gave that sum's delta function a Gaussian's standard deviation of 0.4 to 0.42 meV, which is four spacings of the lower half of the modes. The modes have Bose–Einstein statistics, and the structure is frozen at every temperature. Anharmonicity, the long free paths of sound waves, any electrons' heat and a film's interfaces are left out.", "known_error": "It usually reads low, and it failed its check on changes. For about 35 chalcogenide glasses and films at room temperature, it gave a median of about 0.75 of the measured value, and 0.6 to 1.15 for eight in ten. Most bulk selenides read about 0.7, as did Ge₂Sb₂Te₅, the best-measured film, while one laboratory's films and two Te-rich glasses mostly read high. It followed the changes among bulk Ge–Ga–Se glasses, but among like tellurides it did worse than assuming none. Other temperatures are unchecked, and many such glasses soften or crystallise below 600 K.", "numerical_tests": "In tests on about ten chalcogenide cells, another k-point moved the value at 300 K by up to 4%, and the recommended 500 eV by about 1% at most. Leaving out the Born charges' forces lowered it by 2 to 6%. VASP's force constants, with our own sum, gave 7% more in one cell. Twice the atoms moved GeSe₂'s by −1 ± 3%.", "at_300_k_w_per_m_k": 0.15, "its_standard_error_over_the_cells": 0.003, "by_cell_at_300_k_w_per_m_k": {"1": 0.159, "2": 0.149, "3": 0.159, "4": 0.144, "5": 0.149, "6": 0.14}, "thermal_diffusivity_at_300_k_mm2_per_s": 0.11, "by_temperature_w_per_m_k": {"100 K": 0.136, "150 K": 0.144, "200 K": 0.147, "250 K": 0.149, "300 K": 0.15, "400 K": 0.151, "500 K": 0.151, "600 K": 0.152}, "notes_on_the_results": {"cautions": ["Cell 3: Its response to a field was very uneven, or off by over 10% by the program's estimate, so it was run again without the field."]}}, "minimum_thermal_conductivity": {"method": "Cahill and Pohl's formula, for comparison, with the speeds of sound from Voigt's averages of VASP's r²SCAN+rVV10 elastic constants. For those a learned potential proposed how the ions follow a strain.", "known_error": "It reads high. For about 35 chalcogenides, the value at 300 K was a median 1.3 times the measured one, and 1.1 to 2.1 for eight in ten. Such cells' Young's moduli average about 14% under the measured ones, so the speeds are probably a little low.", "longitudinal_and_transverse_speeds_km_per_s": [2.57, 1.42], "at_300_k_w_per_m_k": 0.31, "at_high_temperature_w_per_m_k": 0.32}, "thermodynamics": {"method": "Our harmonic sums over the same r²SCAN+rVV10 modes of our DFT code, at constant volume.", "known_error": "They weren't checked against measurements. They leave out anharmonicity, expansion, the glass transition and the configurational entropy.", "heat_capacity_j_per_g_k": {"100 K": 0.207, "150 K": 0.247, "200 K": 0.267, "250 K": 0.277, "300 K": 0.283, "400 K": 0.289, "500 K": 0.292, "600 K": 0.294}, "vibrational_entropy_at_300_k_j_per_k_and_mole_of_atoms": 40.5, "zero_point_energy_mev_per_atom": 26.6}, "vibrations": {"method": "Our sums over the same harmonic r²SCAN+rVV10 modes and Allen–Feldman diffusivities of our DFT code, with the cells pooled. A participation ratio is 1 where all atoms share a mode's energy equally.", "known_error": "They weren't checked against measurements. In four cells of various glasses, VASP's wavenumbers agreed within about 5 cm⁻¹ (root mean square). So small a cell describes the lowest band poorly, and overstates a localised mode's participation ratio.", "columns": ["per cent of the modes", "their mean diffusivity in mm²/s", "per cent of the conductivity at 300 K", "their mean participation ratio at Γ", "per cent of the infrared intensity at Γ, by the Born charges of cells 2, 4, 5 and 6"], "by_wavenumber_per_cm": {"0 to 20": [1.7, 0.557, 8.9, 0.27, 0.1], "20 to 40": [7.8, 0.309, 23.1, 0.4, 1.5], "40 to 60": [10.5, 0.225, 22.5, 0.43, 2.7], "60 to 80": [11.1, 0.163, 17.2, 0.44, 3.6], "80 to 100": [10.2, 0.119, 11.5, 0.44, 4.0], "100 to 120": [7.5, 0.083, 5.8, 0.37, 4.3], "120 to 140": [4.6, 0.045, 1.9, 0.24, 3.2], "140 to 160": [3.7, 0.024, 0.8, 0.15, 5.5], "160 to 180": [4.6, 0.024, 1.0, 0.15, 5.3], "180 to 200": [5.5, 0.023, 1.1, 0.13, 9.1], "200 to 220": [6.6, 0.022, 1.3, 0.14, 13.1], "220 to 240": [8.7, 0.026, 1.9, 0.17, 16.4], "240 to 260": [8.3, 0.024, 1.7, 0.17, 15.7], "260 to 280": [6.0, 0.017, 0.8, 0.11, 8.2], "280 to 300": [3.1, 0.013, 0.3, 0.08, 6.3], "300 to 320": [0.3, 0.001, 0.0, 0.03, 1.0]}}, "dielectric_response": {"method": "Perturbation theory in r²SCAN+rVV10 by our DFT code, on one shifted k-point, with the ions' part from the harmonic modes at Γ. One soft mode can dominate that part in a cell, so these are medians over cells 2, 4, 5 and 6.", "known_error": "These weren't checked against measurements, and defect levels in a quenched cell's gap can inflate them. In 99 chalcogenide cells the electronic constant was a median 6% above that of a method in VASP, and the static one 9%. In cells 2, 4, 5 and 6, the program warned that the k-points may be too few for this response.", "electronic_dielectric_constant": 11.3, "static_dielectric_constant": 16.3, "mean_born_charges_e": {"As": 0.14, "Ge": 1.95, "Se": -1.64, "Te": -1.11}}, "run_times": ["r²SCAN+rVV10 relaxation, perturbation theory and Allen–Feldman sums in our DFT code, 2 runs (97 atoms): 904 to 951 s each on 16 vCPUs (AMD EPYC).", "r²SCAN+rVV10 relaxation, perturbation theory with a field and Allen–Feldman sums in our DFT code, 5 runs (97 to 103 atoms): 995 to 1,176 s each on 16 vCPUs (AMD EPYC)."]}